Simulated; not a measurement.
{"formula": "Ba3Ag2Sn9", "space_group": "Immm", "property": "Bader charges", "method": {"name": "r²SCAN, with Bader's analysis of the density", "program": "our DFT code", "known_error": "In our tests on over 100 crystals, our DFT code's and VASP's mean charges of an element differed by 0.01 e in the median, and by about 0.3 e at most, in perchlorates, where our DFT code's match a calculation with all the electrons."}, "notes": ["Sites are numbered by element in the order of the structure's list, and are given only where an element's atoms differ by 0.05 e or more.", "A Bader charge is not an oxidation state: in a salt it's usually smaller, and in an alloy it also counts how the atoms share the space.", "Our own script averages the atoms' charges, and gives any maximum of the density on a bond between two like atoms of a non-metal or metalloid to those atoms.", "Electrons between the atoms, as in an electride, count as an atom's unless the density has a maximum there.", "The values leave out spin–orbit coupling.", "The remaining notes are on the crystal's structure and ground state.", "r²SCAN puts grey tin, the reference for Sn, about 0.1 eV per atom too far below white tin, the metal (against the real difference in Mehl et al., arXiv:2010.07168). So a metal's formation energy can be about 0.1 eV too high for each Sn atom, as our fit to measured intermetallics also finds, with a wide scatter. That changes its energy above the hull only where elemental Sn is a competing phase."], "values": {"mean_charges_e": {"Ba": 1.23, "Ag": -0.28, "Sn": -0.35}, "charges_of_unlike_sites_e": {"Sn1": -0.12, "Sn2": -0.3, "Sn3": -0.46}, "mean_basin_volumes_Å3": {"Ba": 29.0, "Ag": 23.1, "Sn": 32.2}}, "structure": {"cell": {"a": 4.69, "b": 12.261, "c": 14.719}, "sites": [["Ba", "2a", 0, 0, 0], ["Ba", "4i", 0, 0, 0.2843], ["Ag", "4h", 0, 0.1453, 0.5], ["Sn", "2d", 0.5, 0, 0.5], ["Sn", "8l", 0, 0.305, 0.1529], ["Sn", "8l", 0, 0.3348, 0.3745]], "relaxed_in": "r²SCAN", "starting_structure": "a calculated one from the Alexandria database"}, "ground_state": {"method": "r²SCAN", "program": "our DFT code", "energy_above_hull_meV_per_atom": 102, "magnetic_order": "none"}, "run_times": {"this_property": ["Our DFT code, r²SCAN single point with Bader charges (14 atoms, 216 k-points): 30 s on 16 vCPUs (Intel Xeon)."]}}